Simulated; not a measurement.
{"formula": "CuCl", "space_group": "F-43m", "property": "the electronic and static permittivities, Born charges and optical vibrations at Γ", "method": {"name": "the dielectric response, starting from the crystal as relaxed in r²SCAN0", "program": "our DFT code", "run_in": "r²SCAN0", "as_run": ["Our DFT code calculated the response to a field and the vibrations at Γ by perturbation theory in r²SCAN0, for the relaxed crystal."], "by_quantity": ["birefringence: r²SCAN0, of the electrons alone, at long wavelengths; in size", "refractive index: r²SCAN0, of the electrons alone, at long wavelengths"], "in_general": "Perturbation theory gives the electronic permittivity and, except in most magnets, the Born charges. Where it can't take the ground state's functional, another stands in. Harmonic vibrations give the ions' part. Against measurements, r²SCAN's electronic permittivity was typically 5% off (HSE06's 2%), at worst 31% high or 66% low, and the top frequency 3%. Across 120 crystals, r²SCAN's static permittivity was typically 4% off below 20, and 21% above. Our DFT code gives the electrons' response and force constants. A repeat uses VASP. Our own scripts take slopes where runs give only forces or Berry phases, impose symmetry and sum rules, find the modes, and apply Gonze and Lee's formulas."}, "notes": ["Our DFT code calculated the response to a field and the vibrations at Γ by perturbation theory in r²SCAN0, for the relaxed crystal."], "values": {"electronic_permittivity": 3.55, "static_permittivity": 5.9, "refractive_index": 1.883, "birefringence": 0, "lowest_optical_vibration_at_Γ_in_cm⁻¹": 160, "highest_vibration_at_Γ_without_the_longitudinal_shift_in_cm⁻¹": 160, "highest_vibration_at_Γ_with_the_longitudinal_shift_in_cm⁻¹": 206}, "structure": {"cell": {"a": 5.402}, "sites": [["Cu", "4a", 0, 0, 0], ["Cl", "4c", 0.25, 0.25, 0.25]], "relaxed_in": "r²SCAN0", "starting_structure": "a measured one from the Crystallography Open Database"}, "notes_on_the_results": {"notes": ["Electronic permittivity ε∞, with the ions held: 3.55. Well below the gap and above the vibrations, the mean gives a refractive index of 1.883.", "Born charges in e, as means over directions: Cu +1.04, Cl −1.04.", "Static permittivity, with the ions free and the cell held: 5.87. The ions' part comes from the vibration at 160 cm⁻¹, whose kinetic energy is 64% Cl and 36% Cu.", "Optical vibrations at Γ, without the longitudinal shift, in cm⁻¹: 160* (×3). Those marked * are infrared-active. With the field that a long polar wave brings, the highest frequency in any direction is 206 cm⁻¹."]}, "run_times": {"this_calculation": ["Our DFT code, r²SCAN0 DFPT Γ-point phonons with their ground state (2 atoms, 8×8×8 k-mesh): 45 s on 16 vCPUs (Intel Xeon).", "Our DFT code, r²SCAN0 single point (2 atoms, 6×6×6 k-mesh): 5 s on 16 vCPUs (Intel Xeon).", "Our DFT code, r²SCAN0 DFPT permittivity and Born charges with their ground state (2 atoms, 6×6×6 k-mesh): 12 s on 16 vCPUs (Intel Xeon).", "Together these used 17 vCPU-minutes."]}}